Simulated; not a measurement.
{"formula": "GaAl3N4", "space_group": "Cm", "property": "core-level shift in X-ray photoemission", "of": {"line": "N 1s", "reference": "TiN, in space group 225"}, "method": {"name": "r²SCAN without spin–orbit coupling, with a core electron taken out of one atom in a supercell of 72 atoms, and the valence electrons relaxed (ΔSCF). Our own script subtracts the reference crystal's result", "program": "VASP 6.6.1, with our DFT code and pydefect 0.10.1 for a charged supercell's images", "known_error": "In our tests on 31 lines of mostly covalent crystals with a gap and no oxygen or halogen, it missed the measured shifts by 0.3 eV on average, usually too high, and by about 0.9 in diamond, AlN and ZnS, while in ionic oxides most shifts were about 1 eV too high."}, "notes": ["The hole leaves the supercell charged. The screening part includes a correction of +0.51 eV for its periodic images, with the electrons' permittivity of 4.4 to 4.6 that our DFT code gives in r²SCAN.", "Counted from the valence band's top, as the known error's measurements of such crystals are too, a shift tells as much of that top as of the atom's charge. Counted from the Fermi level, as most spectra are, the line would lie higher by up to that top's real distance from the conduction band. The top is r²SCAN's, whose error differs between kinds of state, so a small shift between two crystals with unlike tops may be the functional's.", "The sites of N are numbered as the structure lists them, and a value without a site is the mean over its atoms.", "A positive shift is a higher binding energy than the reference's. The initial-state part is from the level's depth in the ground state, and the screening part is positive where the hole is screened less well than in the reference. Satellites, vibrations and surfaces are left out.", "The level's depth is from the crystal's own cell, and the screening part from two runs of the supercell with the same settings, with the hole and without. There the hole's atom is a species of its own, and the others may have softer PAW files.", "The reference was calculated at its measured structure.", "The remaining notes are on the crystal's structure and ground state.", "The gap in r²SCAN is typically 20 to 30% too narrow, by our tests."], "structure": {"cell": {"a": 11.437, "b": 3.125, "c": 5.41, "beta": 118.23}, "sites": [["Ga", "2a", 0, 0, 0], ["Al", "2a", 0.2479, 0, 0.5825], ["Al", "2a", 0.4992, 0, 0.4999], ["Al", "2a", 0.7503, 0, 0.0836], ["N", "2a", 0.1937, 0, 0.1936], ["N", "2a", 0.4357, 0, 0.7633], ["N", "2a", 0.6886, 0, 0.6899], ["N", "2a", 0.9389, 0, 0.2791]], "relaxed_in": "r²SCAN", "starting_structure": "an ordered model of a disordered alloy, made by putting other elements into a structure from the Materials Project or the Crystallography Open Database and relaxing it with the learned potential PET-OMat"}, "values": {"binding_energy_from_the_valence_band_top_eV": 395.03, "binding_energy_shift_eV": -2.14, "initial_state_part_eV": -3.56, "screening_part_eV": 1.43, "binding_energy_from_the_valence_band_top_by_site_eV": {"N1": 395.04, "N2": 395.04, "N3": 395.03, "N4": 395.03}, "binding_energy_shift_by_site_eV": {"N1": -2.13, "N2": -2.13, "N3": -2.14, "N4": -2.14}, "initial_state_part_by_site_eV": {"N1": -3.56, "N2": -3.44, "N3": -3.69, "N4": -3.57}, "screening_part_by_site_eV": {"N1": 1.42, "N2": 1.3, "N3": 1.56, "N4": 1.43}, "counted_from": "the valence band's top", "reference_counted_from": "the Fermi level"}, "ground_state": {"method": "r²SCAN", "program": "our DFT code", "energy_above_hull_meV_per_atom": 5, "magnetic_order": "none"}, "run_times": {"this_property": ["Our DFT code, r²SCAN DFPT permittivity and Born charges with their ground state (8 atoms, 120 k-points, further k-points of its own for the field's response): 10 s on 16 vCPUs (AMD EPYC).", "pydefect, image-charge correction: 1 s on 4 vCPUs (Intel Xeon).", "Its runs, timed or not, include those on its reference."]}}